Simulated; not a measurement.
{"property": "core-level binding energies and their shifts (XPS)", "surface": "Si(100)-(2×1), with one H on each dimer atom", "species": "MeCHO (acetaldehyde), after a reaction on the surface. It has become C2H5O (with H from the slab, bonded to the surface's Si). Within the slab 1 Si–H bond opened.", "structure_from": "r²SCAN+rVV10 in our DFT code relaxed it, after a search with a learned potential. That search was for the whole adsorbate and met this product on the way, so other products may lie lower, and the barrier to it wasn't calculated. In that functional it lies at -1.84 eV from the clean slab and the free adsorbate.", "series": ["Core levels of the products of the adsorption of aldehydes and ketones on Si(100)-(2×1), with one H on each dimer atom, changing the groups on the carbonyl", "Core levels of the products of the adsorption of MeCHO on H-ended (100) faces, changing the semiconductor", "Core levels of the products of the adsorption of MeCHO on the metals, nitrides and oxides that meet in selective deposition, changing the surface", "Core levels of the products of the adsorption of MeCHO on Si(100), changing how the surface is ended"], "slab": "The slab was cut from the bulk crystal, with 7 atomic layers and an H-capped back. The lowest 2 layers and their H are held. Here its cell has 56 Si, 28 H, 2 C and O in all, on 1.18 nm², which makes 0.85 of the added species per nm². This is the flat monohydride, whereas a wafer that was last cleaned in HF is rougher and richer in H.", "definition": "A binding energy is the energy that takes one electron out of that atom's core shell, with the other electrons relaxed and the nuclei held, as in the main line of an X-ray photoelectron spectrum (XPS). It counts from the clean face's vacuum level, with the substrate's own lines held where they are on the clean face, as spectra are aligned in practice. A measured spectrum counts from the sample's Fermi level, and so lies several eV lower, so it's the distances between the lines here, the substrate's included, that compare with one. A shift is this line less the other, so that a positive one is a higher binding energy. Its initial-state part is the change in the depth of the shell's Kohn–Sham level without a hole, and its final-state part is the rest, which is negative where the hole is better screened. Satellites, multiplets and vibrations are left out.", "method": "Plane-wave PAW DFT in VASP 6.6.1, in r²SCAN, HSE06 and PBEsol, all on that one structure, with a cutoff of 450 eV, real-space projectors, Gaussian smearing of 0.05 eV, a shifted 2×2 mesh, and the Coulomb kernel cut off across the vacuum. The PAW files are Si_GW, H, C and O. Each energy is the difference of two self-consistent total energies, with and without the hole (ΔSCF). The hole is spherical and has no spin, and the rest of the core is frozen. The runs have no spin. The electron leaves the slab. Our own classical correction turns the thin slab, with a hole in every cell, into a thick solid with one hole. It treats the hole as a charge in a layered dielectric (after Komsa and Pasquarello, Phys. Rev. Lett. 110, 095505, 2013), whose permittivity is the slab's own answer to a field in r²SCAN. With a hole the bands' fillings are held, with few or no empty bands, so VASP's warnings of too few bands and of their order are expected. The energy is minimised until a step gains under 3 meV, or for at most 16 steps (twice, if those still gain over 30), in PBEsol from the ground state's orbitals, and then in each other functional from the last one's. That aims at the state which grows out of the ground state, though where the hole pulls an empty level down, electrons can drift into it. HSE06 took one point of that mesh, plus r²SCAN's change from there to the whole mesh. Charges are Bader's, from critic2, and count the hole's own. They're only a rough guide to a shift, since a hole makes its atom's basin swell, and the border between two atoms of one element moves easily. So a species' gain of Bader electrons overstates what the hole draws from the slab, most of all where its atom is bonded to the surface. A bond here is a distance within about 0.4 Å of the sum of two covalent radii.", "scale": "The calculation gives only differences, so each functional is made to match one measured line of each element, which no shift depends on: O 1s at 539.9 eV in H2O gas (as given by Ozaki et al., 2016); C 1s at 290.84 eV in CH4 gas (as given by Wang and Chong, 2025); Si 2p3/2 at 107.1 eV in SiH4 gas (our estimate from the 107.3 eV that Ozaki et al., 2016 give for Si 2p, which we take for the doublet's centre).", "known_errors": "Our lab check was on bare and ended faces of Si, Ge, diamond and SiC, small organic molecules on Si and Ge, and bare III–V faces. r²SCAN missed 31 measured shifts between two lines of one element in one sample by 0.12 eV on average, or 25% of their mean size (HSE06 by 0.12 eV and PBEsol by 0.14 eV), and by 0.6 at most, and had the right sign in 24 of the 25 of 0.2 eV or more. It missed 6 distances between lines of unlike elements by 0.17 eV on average, or 0.06% (HSE06 by 0.16 eV and PBEsol by 0.24 eV), and by 0.3 at most. In a change of those from one species or surface to another it missed by 0.23 eV, or 25% of the changes' mean size. That met our own marks. On the molecules by which we chose the PAW files, r²SCAN's shifts differed on average from those of all-electron PySCF, whose whole core relaxes, by 0.03 eV for O (2%; 8 molecules; 0.05 eV in the final-state part alone), 0.05 eV for C (1%; 10 molecules; 0.03 eV in the final-state part alone) and 0.18 eV for Si (7%; 6 molecules; 0.11 eV in the final-state part alone). In tests on a few insulators and semiconductors, a line moved by 0.03 eV on average and 0.16 at most with the holes twice as far apart, at the same coverage (21 holes, in PBEsol); by 0.03 eV on average and 0.10 at most with a thicker slab (9 holes, in PBEsol); by 0.01 eV on average and 0.08 at most with a finer k-mesh (15 holes, in PBEsol); by 0.03 eV on average and 0.13 at most with a cutoff of 600 eV and exact projectors (9 holes, in r²SCAN). No shift of a surface species from a free molecule was checked against measurements, and such a one also has the error of the face's vacuum level. The lines are for this coverage, and include the field of the species in the other cells. In three PBEsol tests outside metals, a quarter of the coverage moved a line by 0.14 to 0.37 eV, or 14 to 27% of the species' change to the vacuum level. A line also depends on its structure: bonds 0.02 Å shorter moved one molecule's Hf 4f by 0.22 eV.", "substrate": {"about": "Its own lines are of a hole on one atom near the clean slab's middle, which is only 4 Å under its outermost atoms, moved by their initial-state shifts to the mean of that element's atoms there.", "binding_energy_eV": {"Si 2p3/2": {"r²SCAN": 103.85, "HSE06": 103.91, "PBEsol": 103.99}}, "standard_deviation_of_those_atoms'_levels_in_r²SCAN_eV": {"Si": 0.17}, "electronic_permittivity_in_the_slab's_middle_in_r²SCAN": 11.2, "change_of_the_vacuum_level_from_the_clean_face's_in_r²SCAN_eV": -0.09}, "lines": [{"line": "O 1s", "atom": "O1", "which_is": "O in C2H5O, bonded to C, and to Si of the surface", "atoms_like_it_with_itself": 1, "bond_lengths_ang": {"C": [1.43], "surface Si": [1.65]}, "height_over_the_clean_face's_outermost_heavy_atom_ang": 1.6, "binding_energy_eV": {"r²SCAN": 536.23, "HSE06": 536.17, "PBEsol": 536.29}, "shifts": [{"from": "free MeCHO's O bonded to C", "eV": {"r²SCAN": -2.22, "HSE06": -2.29, "PBEsol": -2.27}, "initial-state_part_in_r²SCAN_eV": 0.27, "final-state_part_in_r²SCAN_eV": -2.49}], "in_r²SCAN": {"bader_charge_without_and_with_the_hole_e": [-1.39, -0.81], "species'_gain_of_bader_electrons_with_the_hole": 0.22, "correction_for_the_hole's_images_already_included_eV": 2.66}}, {"line": "C 1s", "atom": "C2", "which_is": "C in C2H5O, bonded to 2 H, O and C", "atoms_like_it_with_itself": 1, "bond_lengths_ang": {"H": [1.1, 1.1], "O": [1.43], "C": [1.51]}, "height_over_the_clean_face's_outermost_heavy_atom_ang": 1.9, "binding_energy_eV": {"r²SCAN": 290.89, "HSE06": 290.9, "PBEsol": 290.83}, "shifts": [{"from": "free MeCHO's C bonded to H, O and C", "eV": {"r²SCAN": -3.17, "HSE06": -3.26, "PBEsol": -3.19}, "initial-state_part_in_r²SCAN_eV": -0.84, "final-state_part_in_r²SCAN_eV": -2.33}], "in_r²SCAN": {"bader_charge_without_and_with_the_hole_e": [0.53, -0.58], "species'_gain_of_bader_electrons_with_the_hole": 0.17, "correction_for_the_hole's_images_already_included_eV": 2.81}}, {"line": "C 1s", "atom": "C3", "which_is": "C in C2H5O, bonded to 3 H and C", "atoms_like_it_with_itself": 1, "bond_lengths_ang": {"H": [1.09, 1.09, 1.09], "C": [1.51]}, "height_over_the_clean_face's_outermost_heavy_atom_ang": 3.3, "binding_energy_eV": {"r²SCAN": 289.66, "HSE06": 289.65, "PBEsol": 289.65}, "shifts": [{"from": "free MeCHO's C bonded to 3 H and C", "eV": {"r²SCAN": -1.81, "HSE06": -1.85, "PBEsol": -1.83}, "initial-state_part_in_r²SCAN_eV": -0.41, "final-state_part_in_r²SCAN_eV": -1.4}], "in_r²SCAN": {"bader_charge_without_and_with_the_hole_e": [0.09, -1.09], "species'_gain_of_bader_electrons_with_the_hole": 0.11, "correction_for_the_hole's_images_already_included_eV": 3.17}}, {"line": "Si 2p3/2", "atom": "Si4", "which_is": "surface Si bonded to 3 Si, and to O of the species", "atoms_like_it_with_itself": 1, "bond_lengths_ang": {"Si": [2.37, 2.37, 2.4], "species O": [1.65]}, "height_over_the_clean_face's_outermost_heavy_atom_ang": 0.0, "binding_energy_eV": {"r²SCAN": 104.66, "HSE06": 104.72, "PBEsol": 104.71}, "shifts": [{"from": "the substrate's own line", "eV": {"r²SCAN": 0.81, "HSE06": 0.81, "PBEsol": 0.72}, "initial-state_part_in_r²SCAN_eV": 0.43, "final-state_part_in_r²SCAN_eV": 0.38}], "in_r²SCAN": {"bader_charge_without_and_with_the_hole_e": [0.87, -0.24], "correction_for_the_hole's_images_already_included_eV": 2.39}}], "agreement_of_the_functionals": {"shifts_whose_sign_they_agree_on": 4, "shifts_whose_sign_they_disagree_on": 0, "their_mean_span": "0.07 eV, or 4% of the shifts' mean size"}, "clean_face's_top_atoms'_binding_energies_in_r²SCAN_eV": ["Si bonded to H and 3 Si, 0.0 Å deep: 104.12", "Si bonded to 4 Si, 1.2 Å deep: 103.87"], "structure": {"about": "In Å, with z along the outward normal. The atoms with lines are numbered, and the rest of the species and the slab's nearest atoms follow.", "cell_ang": [[10.872, 0.0, 0.0], [0.0, 10.872, 0.0], [0.0, 0.0, 23.0]], "atoms": ["O1 0.00 0.00 0.00", "C2 -0.99 0.99 0.28", "C3 -1.15 1.13 1.77", "Si4 0.37 -0.37 -1.57", "H -0.69 1.95 -0.17", "H -1.91 1.88 2.00", "H -0.21 1.43 2.23", "H -1.46 0.18 2.21", "H -1.94 0.70 -0.19", "Si 1.26 1.45 -2.80", "Si -1.45 -1.26 -2.80", "Si 2.07 -2.07 -1.58", "H -3.06 3.06 -0.18", "H 2.44 -2.44 -0.18", "Si -3.41 3.41 -1.58", "H 2.67 2.76 -0.19", "H -2.76 -2.67 -0.19", "Si -0.17 -2.55 -4.29", "Si 2.54 0.17 -4.29"]}, "run_times": ["the ground state of a slab in VASP, in PBEsol and then r²SCAN, with its answer to a field (87 atoms): 479 s on 16 vCPUs (AMD EPYC).", "the ground state of a slab in VASP, in PBEsol and then r²SCAN and then HSE06 (87 atoms): 435 s on 16 vCPUs (AMD EPYC).", "a core hole of a slab in VASP, in PBEsol and then r²SCAN, 4 runs (87 atoms): 196 to 309 s each on 16 vCPUs (AMD EPYC, Intel Xeon).", "a core hole of a slab in VASP, in PBEsol and then r²SCAN and then HSE06, 4 runs (87 atoms): 448 to 739 s each on 16 vCPUs (AMD EPYC)."]}